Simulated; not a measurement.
{"formula": "C8H4BrNO3", "space_group": "Pna2_1", "property": "relaxed structure and formation energy", "method": {"name": "r²SCAN+rVV10", "program": "dft", "known_error": "On molecular and organic crystals with hydrogen in our tests, none with a Hubbard U, it put 14 formation energies 0.1 eV per atom below their measured enthalpies, and made volumes 5% too small, on average. Its competing phases and elements may have used any of our builds. Put on one zero, their energies agreed within 0.13 meV per atom in nine of ten, but about one magnetic run in fifty ended in another state."}, "notes": ["The hull is built from a list of measured and predicted phases of these elements, in the same method. Most of those were relaxed by a learned potential and then loosely by DFT, which in a few left the potential's cell as it was.", "The formation energy leaves out zero-point energy, which matters with so much hydrogen, and in our tests those of compounds rich in N–H bonds lay 0.06 to 0.19 eV per atom below their measured enthalpies.", "The cohesive energy is relative to free atoms, and not to free molecules.", "An organic compound can lie far above the hull and still keep, since its bonds change only over high barriers.", "The groups are judged by their atoms' distances, and leave out bonds to metals.", "A label such as C1 counts that element's sites, in the structure's order.", "The formation energy is relative to graphite, H₂ molecules, O₂ molecules, N₂ molecules and solid Br₂.", "Our list of phases has no other structure of this formula, so none was compared.", "In a crystal of molecules, the gap in r²SCAN+rVV10 was typically 35 to 45% narrower than by G₀W₀ in our tests."], "structure": {"cell": {"a": 24.626, "b": 5.996, "c": 5.08}, "sites": [["C", "4a", 0.0281, 0.2029, 0], ["C", "4a", 0.092, 0.8977, 0.0698], ["C", "4a", 0.0931, 0.2318, 0.3507], ["C", "4a", 0.1151, 0.0242, 0.2859], ["C", "4a", 0.115, 0.357, 0.5562], ["C", "4a", 0.1586, 0.2725, 0.6971], ["C", "4a", 0.159, 0.9392, 0.4274], ["C", "4a", 0.1802, 0.064, 0.6311], ["H", "4a", 0.0325, 0.4599, 0.259], ["H", "4a", 0.0979, 0.5175, 0.6083], ["H", "4a", 0.1757, 0.7785, 0.374], ["H", "4a", 0.1757, 0.369, 0.8576], ["O", "4a", 0.0093, 0.7264, 0.3668], ["O", "4a", 0.0502, 0.0027, 0.932], ["O", "4a", 0.1058, 0.7163, 0.9948], ["N", "4a", 0.0493, 0.3092, 0.209], ["Br", "4a", 0.2394, 0.9464, 0.8246]], "relaxed_in": "r²SCAN+rVV10", "before_relaxation": {"source": "a measured one from the Crystallography Open Database", "space_group": "Pna2_1", "cell": {"a": 24.904, "b": 6.029, "c": 5.164}, "sites": [["C", "4a", 0.0274, 0.2034, 0], ["C", "4a", 0.0909, 0.9013, 0.0583], ["C", "4a", 0.0934, 0.2317, 0.3394], ["C", "4a", 0.1151, 0.0272, 0.2678], ["C", "4a", 0.1156, 0.3535, 0.5425], ["C", "4a", 0.1593, 0.2687, 0.6749], ["C", "4a", 0.1588, 0.9408, 0.4044], ["C", "4a", 0.1798, 0.0615, 0.6044], ["H", "4a", 0.035, 0.4367, 0.2518], ["H", "4a", 0.1008, 0.4932, 0.5894], ["H", "4a", 0.1736, 0.8008, 0.3592], ["H", "4a", 0.1751, 0.3503, 0.8123], ["O", "4a", 0.0095, 0.7278, 0.3723], ["O", "4a", 0.0491, 0.0046, 0.9282], ["O", "4a", 0.1045, 0.7223, 0.9824], ["N", "4a", 0.0494, 0.3102, 0.203], ["Br", "4a", 0.2394, 0.9437, 0.7905]]}}, "values": {"formation_energy_eV_per_atom": -0.346, "energy_above_hull_meV_per_atom": 232, "cohesive_energy_eV_per_atom": 5.4, "band_gap_eV": 2.83, "gap_is_direct": true, "least_direct_gap_eV": 2.83, "density_g_per_cm3": 2.14, "volume_Å3_per_atom": 11.03, "magnetic_order": "none", "covalent_groups_of_non_metals_per_formula_unit": {"C8H4BrNO3": 1}, "dimensions_of_bonding": 0, "is_polar": true, "nearest_neighbours_Å": {"H–N": 1.03, "C–H": 1.08, "C–O": 1.2, "C–N": 1.34, "C–C": 1.38, "C–Br": 1.9}, "neighbours": {"C1": "2 O at 1.22 and 1.36 Å and 1 N at 1.34 Å", "C2": "2 O at 1.20 and 1.39 Å and 1 C at 1.45 Å", "C3": "1 N at 1.38 Å and 2 C at 1.40 Å", "C4": "3 C (1 at 1.39, 1 at 1.40 and 1 at 1.45 Å)", "C5, C6 and C7": "1 H at 1.08 Å and 2 C at 1.38 to 1.40 Å (C–C–C 119 to 120°)", "C8": "2 C at 1.38 and 1.40 Å (121° apart) and 1 Br at 1.90 Å", "H1": "1 N at 1.03 Å, facing 1 O at 1.78 Å (N–H···O 174°)", "H2, H3 and H4": "1 C at 1.08 Å", "O1 and O3": "1 C at 1.20 to 1.22 Å", "O2": "2 C at 1.36 and 1.39 Å (124° apart)", "N": "1 H at 1.03 Å and 2 C at 1.34 and 1.38 Å (C–N–C 124°)", "Br": "1 C at 1.90 Å"}, "lowest_mixture_of_other_formulas": [{"formula": "C", "share_of_atoms": 0.382}, {"formula": "NH4Br", "space_group": "P-43m", "share_of_atoms": 0.353, "formation_energy_eV_per_atom": -0.6, "structure_is_from": "the Materials Project"}, {"formula": "CO2", "space_group": "Pa-3", "share_of_atoms": 0.265, "formation_energy_eV_per_atom": -1.384, "structure_is_from": "the Materials Project"}], "energy_above_that_mixture_meV_per_atom": 232}, "measured": ["Measured at 153 K: a = 24.904 Å, b = 6.029 Å and c = 5.164 Å (Lubini and Wouters, Acta Crystallographica C, 1996; COD 2005764). The relaxed volume is 3.3% smaller. In the measured cell, the relaxed fractional coordinates put every atom but H within 0.11 Å of its measured place, and every H within 0.20 Å. A measured place of H is often rough, above all where it was found with X-rays, which hardly see H and put it too near the atom that it is bonded to."], "notes_on_the_results": {"notes": ["DFT reaches this structure both by itself and after a learned potential has taken the relaxation's first steps. No distortion of lower symmetry was looked for, except any that an order of spins or orbitals brings, so the crystal may be unstable against one.", "The strongest bonds, judged by their lengths, form separate C₈H₄O₃NBr groups, and the shortest contact between those is H–O at 1.78 Å. Between atoms other than H it is C–O at 2.74 Å.", "No moments survive from a start with parallel spins.", "The band gap is direct, at the zone-boundary point k = (0.5, 0.5, 0.5). Here k is in the reciprocal axes of the conventional cell."]}, "run_times": {"relaxation_and_ground_state": ["The learned potential PET-MAD, first guess at the structure, which DFT may not use (68 atoms): 24 s on 4 vCPUs (Intel Xeon).", "r²SCAN+rVV10 single point, 2 runs (68 atoms, 18 k-points, spin-polarised): 36 to 40 s each on 16 vCPUs (Intel Xeon).", "r²SCAN+rVV10 relaxation, 3 runs (68 atoms): from 51 s (60 k-points, 2 steps) to 97 s (18 k-points, 13 steps) on 16 vCPUs (Intel Xeon), summing to 3.5 min.", "r²SCAN+rVV10 single point with band energies, 6 runs (68 atoms, 18 k-points): from 16 s (bands at 12 k-points) to 1.7 min (bands at 59 k-points) on 16 vCPUs, summing to 5.0 min.", "Together these used 2.6 vCPU-hours."]}}